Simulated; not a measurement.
{"formula": "URu2Rh", "space_group": "P4/mmm", "property": "Bader charges", "method": {"name": "r²SCAN, with Bader's analysis of the density", "program": "our DFT code", "known_error": "In our tests on over 100 crystals, our DFT code's and VASP's mean charges of an element differed by 0.01 e in the median, and by about 0.3 e at most, in perchlorates, where our DFT code's match a calculation with all the electrons."}, "notes": ["A Bader charge is not an oxidation state: in a salt it's usually smaller, and in an alloy it also counts how the atoms share the space.", "Our own script averages the atoms' charges, and gives any maximum of the density on a bond between two like atoms of a non-metal or metalloid to those atoms.", "Electrons between the atoms, as in an electride, count as an atom's unless the density has a maximum there.", "The values leave out spin–orbit coupling.", "The remaining notes are on the crystal's structure and ground state.", "DFT can miss strong correlation in the 5f bands of uranium, so the real states at the Fermi level may be quite different."], "values": {"mean_charges_e": {"U": 1.32, "Ru": -0.37, "Rh": -0.57}, "mean_basin_volumes_Å3": {"U": 16.4, "Ru": 15.3, "Rh": 15.5}}, "structure": {"cell": {"a": 4.008, "c": 3.898}, "sites": [["U", "1a", 0, 0, 0], ["Ru", "2e", 0, 0.5, 0.5], ["Rh", "1c", 0.5, 0.5, 0]], "relaxed_in": "r²SCAN", "starting_structure": "a calculated one from the Materials Project"}, "ground_state": {"method": "r²SCAN", "program": "our DFT code", "energy_above_hull_meV_per_atom": 0, "magnetic_order": "none"}, "run_times": {"this_property": ["Our DFT code, r²SCAN single point with Bader charges (4 atoms, 3,380 k-points): 25 s on 4 vCPUs (AMD EPYC)."]}}